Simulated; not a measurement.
{"formula": "TiPd2Bi", "space_group": "P4/mmm", "property": "plasma frequency and Fermi velocity", "method": {"name": "r²SCAN", "program": "The DFT code and BoltzTraP2 26.3.1", "known_error": "In our tests on 28 metals, its plasma frequencies missed the measured ones by 13% in the median and were mostly too high, most of all in the magnets Fe and FeSn, at 1.7 and 2.6 times the measured."}, "notes": ["BoltzTraP2 interpolated the bands from 256 irreducible k-points. The sums over the Fermi surface are at 300 K, without spin–orbit coupling. The plasma frequency is Drude's, unscreened. All electrons are taken to have one mean free path λ, which isn't calculated. Correlations that make electrons heavier are left out."], "structure": {"cell": {"a": 3.384, "c": 6.409}, "sites": [["Ti", "1a", 0, 0, 0], ["Pd", "2h", 0.5, 0.5, 0.2079], ["Bi", "1b", 0, 0, 0.5]], "relaxed_in": "r²SCAN", "starting_structure": "a calculated one from the Alexandria database"}, "values": {"plasma_frequency_eV": 4.84, "rms_fermi_velocity_1e5_m_per_s": 5.43, "resistivity_times_mean_free_path_1e-16_ohm_m2": 13.2, "lowest_plasma_frequency_eV": 3.84, "highest_plasma_frequency_eV": 5.27, "resistivity_times_mean_free_path_along_best_axis_1e-16_ohm_m2": 12.3, "resistivity_times_mean_free_path_along_worst_axis_1e-16_ohm_m2": 15.5}, "ground_state": {"method": "r²SCAN", "program": "dft", "energy_above_hull_meV_per_atom": 77, "magnetic_order": "none"}, "notes_on_the_results": {"notes": ["The plasma frequency is 5.27 eV in the ab plane and 3.84 along c, with a root mean square of 4.84. On their own k-mesh, these sums have 0.56 states per eV and atom at the Fermi level.", "The resistivity times λ is 12.3 × 10⁻¹⁶ Ω m² in the ab plane and 15.5 along c, with a harmonic mean of 13.2."]}, "run_times": {"this_property": ["r²SCAN single point with band energies, 3 runs (4 atoms, 576 k-points): from 9 s (bands at 105 k-points) to 15 s (bands at 320 k-points) on 4 vCPUs (AMD EPYC), summing to 36 s.", "BoltzTraP2, band interpolation and Boltzmann transport, 2 runs (4 atoms, 4 bands): 9 s (105 irreducible k-points) and 12 s (256 irreducible k-points) on 4 vCPUs (AMD EPYC).", "Together these used 3.8 vCPU-minutes."]}}